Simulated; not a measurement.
{"formula": "Be2TeS", "space_group": "I-42d", "property": "point defect", "of": {"defect": "Al on Be's site"}, "method": {"name": "HSE06 supercell at one k-point, with the atoms held where r²SCAN left them after a search in PBEsol, and corrected for its size", "program": "VASP 6.6.1, with our DFT code for the band gap and the permittivities, and pydefect 0.10.1 for the correction"}, "notes": ["Charges from +1 to −1 were calculated, in a supercell of 48 atoms whose images lie 9.8 Å apart. There, at one mean-value k-point, away from Γ, VASP relaxed eleven defect structures with PBEsol, and then, with r²SCAN, the best at each charge that the defect held. A relaxation stops, often at its first step in the second functional, once it is predicted to gain under 4 meV more in the first or 8 meV in the second, and that gain is counted. One that runs out of steps may have up to 50 meV left. The size correction (after Kumagai and Oba) uses a static permittivity of 8.0 to 8.1 by axis.", "Only the nearest neighbours are listed, so longer bonds may be left out.", "The remaining notes are on the crystal's structure and ground state.", "The gap in r²SCAN is typically 20 to 30% too narrow, by our tests.", "With spin–orbit coupling a gap in r²SCAN is usually too narrow, so it needn't be nearer the real one than the gap without."], "caution": "Some of these results are doubtful; see the notes after them.", "values": {"host_band_gap_eV": 2.99, "stable_charges": [1, -1], "further_charges_may_be_stable": true, "transition_levels": [{"charges": "+1/-1", "above_valence_band_eV": 2.83, "below_conduction_band_eV": 0.16}]}, "structure": {"cell": {"a": 5.266, "c": 10.492}, "sites": [["Be", "8d", 0.2965, 0.25, 0.125], ["Te", "4a", 0, 0, 0], ["S", "4b", 0, 0, 0.5]], "relaxed_in": "r²SCAN", "starting_structure": "a calculated one from the Alexandria database"}, "ground_state": {"method": "r²SCAN", "program": "our DFT code", "energy_above_hull_meV_per_atom": 72, "magnetic_order": "none"}, "notes_on_the_results": {"notes": ["VASP then ran HSE06 on three of the defect's structures and on the perfect cell, with the atoms held. Those are the states that were stable in r²SCAN or might become so, and the hybrid hasn't tested any other charge. The valence-band top is the perfect cell's highest level, moved by r²SCAN's step from its k-point to the true top, and the gap of 3.0 eV is HSE06's by our DFT code. These values leave out spin–orbit coupling, which narrows the ground state's gap by 0.12 eV.", "As the Fermi level rises through the gap, the defect's charge goes from +1 to −1. (+1/−1) lies 2.83 eV above the valence-band top and 0.16 eV below the conduction-band bottom. It takes more than one electron at once, but there the charge 0 lies 0.03 eV higher, so near that a negative U isn't shown.", "Counting from the valence-band top, the study from r²SCAN's energies, in the same gap, has (+1/0) at 2.85 eV; (0/−1) at 2.91 eV.", "At a charge of +1, it has 2 S at 2.27 Å and 2 Te at 2.57 Å, where Be had 2 S at 2.15 Å and 2 Te at 2.43 Å. At a charge of −1, it has 1 Be at 2.30 Å, 2 S at 2.36 to 2.40 Å and 1 Te at 2.63 Å, where Be had 2 S at 2.15 Å and 2 Te at 2.43 Å (of which 1 Te is now 2.91 Å away), and lies 0.6 Å off the site.", "HSE06 often makes so wide a gap too narrow, by a few tenths of an eV or, in the widest, by over 2 eV, so levels may lie further from one edge or both than is given, and one just inside the true gap may be missed."], "on_the_method": {"known_error": "Twenty donors' levels were 0.13 eV from measured ones on average, but the eight deeper than 0.1 eV were 0.3 off and the worst 1.2."}}, "run_times": {"this_property": ["Our DFT code, HSE06 single point with band energies (8 atoms, 75 k-points, bands at 1 k-point): 39 s on 16 vCPUs (Intel Xeon).", "Our DFT code, r²SCAN single point with band energies (8 atoms, 147 k-points, bands at 4 k-points): 8 s on 4 vCPUs (Intel Xeon).", "Our DFT code, r²SCAN DFPT Γ-point phonons, permittivity and Born charges with their ground state (8 atoms, 5×5×5 k-mesh, further k-points of its own for the field's response): 18 s on 16 vCPUs (AMD EPYC).", "pydefect, finite-size charge corrections, 20 runs: 2 to 4 s each on 4 vCPUs (Intel Xeon), summing to 49 s.", "Its runs, timed or not, include those on the perfect crystal, and the semilocal search for the defect's structures."]}}